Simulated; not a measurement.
{"formula": "AgBSe2", "space_group": "I-42d", "property": "elastic stiffness", "method": {"name": "r²SCAN, from the stresses under strains of about 1% with the atoms relaxed, at 0 K", "program": "dft", "known_error": "In our tests of r²SCAN on semiconductors and insulators without moments, the bulk modulus was typically 6% from the measured one (167 crystals), and the shear modulus 4%, mostly too high (57)."}, "notes": ["The constants are the independent ones, in Voigt's notation, with x along a and y in the plane of a and b.", "The remaining notes are on the crystal's structure and ground state.", "r²SCAN puts Cu's and Ag's filled d levels too high, so such a compound's gap is typically 0.6 to 1.1 eV too narrow, and can close."], "structure": {"cell": {"a": 5.79, "c": 9.119}, "sites": [["Ag", "4a", 0, 0, 0], ["B", "4b", 0, 0, 0.5], ["Se", "8d", 0.3302, 0.25, 0.125]], "relaxed_in": "r²SCAN", "starting_structure": "a calculated one from the Alexandria database"}, "values": {"bulk_modulus_GPa": null, "shear_modulus_GPa": null, "young_modulus_GPa": null, "poisson_ratio": null, "elastically_stable": null, "elastic_constants_GPa": {"C11": 123, "C12": 64.9, "C13": 66.5, "C33": 85.1, "C44": 0.0, "C66": 33.7}, "density_g_per_cm3": 6.01}, "ground_state": {"method": "r²SCAN", "program": "dft", "energy_above_hull_meV_per_atom": 54, "magnetic_order": "none"}, "notes_on_the_results": {"notes": ["No moduli are given, since the strain ε₄ costs too little to tell whether the crystal is mechanically stable."]}, "run_times": {"this_property": ["r²SCAN relaxation in a fixed cell for the elastic constants, 2 runs (8 atoms, 5×5×5 k-mesh, 6 steps): 16 to 18 s each on 16 vCPUs (AMD EPYC).", "r²SCAN relaxation in a fixed cell for the elastic constants, 3 runs (8 atoms, 5×5×5 k-mesh): from 14 s (3 steps) to 20 s (5 steps) on 4 vCPUs (AMD EPYC), summing to 50 s.", "Together these used 12 vCPU-minutes."]}}